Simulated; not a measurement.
{"series": "H in place of O, in a stack of monoclinic HfO₂(010) between TiN(001) electrodes with 3.7 more O per nm², by its depth", "what_changes": "its depth", "about": "These values are gathered from the members' own records, and the series may have further members that aren't given here. A pair of members is compared in the methods that have both. The methods disagree on it if two put it in opposite orders, each by more than any stated margin, and it's otherwise too close to tell if one is within that margin. Signs are counted likewise. A percentage is null where the mean size is within the margin. Agreement between methods doesn't show that they're right.", "quantities": [{"quantity": "the formation energy at the electrode's Fermi level, with atoms from their elements, in eV", "methods_and_checks": ["Plane-wave PAW DFT, with waves that fade out about a cutoff of 510 eV and end at 561, a shifted 2×2×1 k-mesh and 0.2 eV of Gaussian smearing, extrapolated to none. The meta-GGA r²SCAN relaxed all the atoms, and so did the screened hybrid HSE06 for a defect that was put over 3.5 Å into the oxide. The other values, with the meta-GGA LAK's and the GGA PBEsol's, are single points on r²SCAN's structures. Each functional's last run had a search for lower electronic states, and a free spin unless a note says otherwise. A hybrid gives the oxide the widest gap of these, and is the least suited to the metal. Against 10 measured barriers for electrons, in stacks with stoichiometric interfaces, HSE06 was 1.34 eV off on average (42% of their size), mostly too low. That failed our check, as it did no better between like cases than predicting no change. Against 8 measured barriers for electrons, in stacks with oxidised interfaces, HSE06 was 0.80 eV off on average (25% of their size), mostly too low. That failed our check, as it did no better between like cases than predicting no change. A defect's shift of the barrier had the measured sign in 9 of 9 cases in HSE06, as a median over sites, though 7 of those medians were under 0.1 eV. No formation energy or size of a shift was checked. The cell is neutral, so any charge on the defect comes from the electrodes, whose Fermi level sets it. Every value is for this cell's 9.4 × 10¹³ defects per cm², with no correction to a lone defect. Inside the oxide that density favours smaller charges, lowers a positive defect's levels and raises a negative one's. No value has vibrations or temperature. "], "members": [{"member": "2.0 Å from the electrode's outer plane at interface 1, where O126 had two Hf and one Ti", "HSE06": 4.53, "LAK": 4.72, "r²SCAN": 4.63, "PBEsol": 4.2}, {"member": "10.0 Å from the electrode's outer plane at interface 1, in the monoclinic HfO₂, where O198 had three Hf", "note": "Its charge state is +1 in HSE06, LAK and r²SCAN. In HSE06 and r²SCAN the bonding also changed over 5 Å from the defect (N21–Hf278, N116–Hf130, Hf130–O149 and O258–Hf278), which is particular to this model, and the bands' shifts include that dipole.", "HSE06": 4.75, "LAK": 4.76, "r²SCAN": 4.73}], "agreement": {"margin": 0.05, "all methods": {"on_each_member's_sign": {"agree": 2, "disagree": 0}, "on_each_pair's_order": {"agree": 0, "disagree": 0, "too_close_to_tell": 1}}, "LAK against HSE06": {"on_each_member's_sign": {"agree": 2, "disagree": 0}, "on_each_pair's_order": {"agree": 0, "disagree": 0, "too_close_to_tell": 1}, "mean_difference": 0.1, "mean_absolute_difference_as_percent_of_the_mean_size": 2.2, "mean_absolute_difference_in_changes_between_members_as_percent_of_their_mean_size": 81.8}, "r²SCAN against HSE06": {"on_each_member's_sign": {"agree": 2, "disagree": 0}, "on_each_pair's_order": {"agree": 1, "disagree": 0}, "mean_difference": 0.04, "mean_absolute_difference_as_percent_of_the_mean_size": 1.3, "mean_absolute_difference_in_changes_between_members_as_percent_of_their_mean_size": 54.5}}}]}